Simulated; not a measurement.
{"series": "Grain boundaries in TiO2 (rutile): symmetric tilt about [001]", "what_changes": "the tilt angle, which is 0° on (100)", "about": "These values are gathered from the members' own records, and the series may have further members that aren't given here. A pair of members is compared in the methods that have both. The methods disagree on it if two put it in opposite orders, each by more than any stated margin, and it's otherwise too close to tell if one is within that margin. Signs are counted likewise. A percentage is null where the mean size is within the margin. Agreement between methods doesn't show that they're right.", "quantities": [{"quantity": "the boundary's energy, in J/m²", "methods_and_checks": [{"for": ["28.1°, Σ17 (410)[001] symmetric tilt boundary", "36.9°, Σ5 (310)[001] symmetric tilt boundary", "53.1°, Σ5 (210)[001] symmetric tilt boundary"], "about": "DFT at 0 K in the DFT code, on the lowest form that a search with potentials found, but for any that was set aside. r²SCAN relaxed it, and HSE06 and PBEsol are single points, scaled to their own bulk volumes. The boundary has the crystal's own composition. The parted faces keep the boundary's repeat, or a small multiple of it, with no larger reconstruction, and may keep part of the boundary. A larger repeat or a further search may find a weaker cut. Too few measurements could be compared to pass or fail our energies of oxides' boundaries. The mean error of r²SCAN was 0.83 J/m² for 2 loosely measured polycrystals, MgO and Al₂O₃ (45% of their size). Two or three ordered boundaries stood for each."}, {"for": ["67.4°, Σ13 (320)[001] symmetric tilt boundary"], "about": "DFT at 0 K in the DFT code, on the lowest form that a search with potentials found, but for any that was set aside. r²SCAN relaxed it, and HSE06 and PBEsol are single points, scaled to their own bulk volumes. The boundary has the crystal's own composition. The parted faces keep the boundary's repeat, with no larger reconstruction, and may keep part of the boundary. A larger repeat or a further search may find a weaker cut. Too few measurements could be compared to pass or fail our energies of oxides' boundaries. The mean error of r²SCAN was 0.83 J/m² for 2 loosely measured polycrystals, MgO and Al₂O₃ (45% of their size). Two or three ordered boundaries stood for each."}], "members": [{"member": "28.1°, Σ17 (410)[001] symmetric tilt boundary", "note": "In our r²SCAN runs a stack of (101) twins, which is the α-PbO₂ structure, lies below rutile, so a boundary can gain by growing it.", "r²SCAN": 1.171, "HSE06": 1.057, "PBEsol": 1.057}, {"member": "36.9°, Σ5 (310)[001] symmetric tilt boundary", "note": "In our r²SCAN runs a stack of (101) twins, which is the α-PbO₂ structure, lies below rutile, so a boundary can gain by growing it.", "r²SCAN": 0.984, "HSE06": 0.985, "PBEsol": 0.902}, {"member": "53.1°, Σ5 (210)[001] symmetric tilt boundary", "note": "In our r²SCAN runs a stack of (101) twins, which is the α-PbO₂ structure, lies below rutile, so a boundary can gain by growing it. Few or none of the search's random starts led straight to this form, so a lower one may well exist.", "r²SCAN": 0.793, "HSE06": 0.798, "PBEsol": 0.693}, {"member": "67.4°, Σ13 (320)[001] symmetric tilt boundary", "note": "In our r²SCAN runs a stack of (101) twins, which is the α-PbO₂ structure, lies below rutile, so a boundary can gain by growing it. The grains are distorted even in their middles (an atom's neighbours lie up to 0.14 Å from their places), so the two boundaries interact. ", "r²SCAN": 1.063, "HSE06": 0.996, "PBEsol": 0.974}], "agreement": {"margin": 0.02, "all methods": {"on_each_member's_sign": {"agree": 4, "disagree": 0}, "on_each_pair's_order": {"agree": 5, "disagree": 0, "too_close_to_tell": 1}}, "HSE06 against r²SCAN": {"on_each_member's_sign": {"agree": 4, "disagree": 0}, "on_each_pair's_order": {"agree": 5, "disagree": 0, "too_close_to_tell": 1}, "mean_difference": -0.0438, "mean_absolute_difference_as_percent_of_the_mean_size": 4.7, "mean_absolute_difference_in_changes_between_members_as_percent_of_their_mean_size": 35.0}, "PBEsol against r²SCAN": {"on_each_member's_sign": {"agree": 4, "disagree": 0}, "on_each_pair's_order": {"agree": 6, "disagree": 0}, "mean_difference": -0.0963, "mean_absolute_difference_as_percent_of_the_mean_size": 9.6, "mean_absolute_difference_in_changes_between_members_as_percent_of_their_mean_size": 8.8}}}, {"quantity": "the work of separation, in J/m²", "methods_and_checks": [{"for": ["28.1°, Σ17 (410)[001] symmetric tilt boundary", "36.9°, Σ5 (310)[001] symmetric tilt boundary", "53.1°, Σ5 (210)[001] symmetric tilt boundary"], "about": "DFT at 0 K in the DFT code, on the lowest form that a search with potentials found, but for any that was set aside. r²SCAN relaxed it, and HSE06 and PBEsol are single points, scaled to their own bulk volumes. The boundary has the crystal's own composition. The parted faces keep the boundary's repeat, or a small multiple of it, with no larger reconstruction, and may keep part of the boundary. A larger repeat or a further search may find a weaker cut. Too few measurements could be compared to pass or fail our energies of oxides' boundaries. The mean error of r²SCAN was 0.83 J/m² for 2 loosely measured polycrystals, MgO and Al₂O₃ (45% of their size). Two or three ordered boundaries stood for each."}, {"for": ["67.4°, Σ13 (320)[001] symmetric tilt boundary"], "about": "DFT at 0 K in the DFT code, on the lowest form that a search with potentials found, but for any that was set aside. r²SCAN relaxed it, and HSE06 and PBEsol are single points, scaled to their own bulk volumes. The boundary has the crystal's own composition. The parted faces keep the boundary's repeat, with no larger reconstruction, and may keep part of the boundary. A larger repeat or a further search may find a weaker cut. Too few measurements could be compared to pass or fail our energies of oxides' boundaries. The mean error of r²SCAN was 0.83 J/m² for 2 loosely measured polycrystals, MgO and Al₂O₃ (45% of their size). Two or three ordered boundaries stood for each."}], "members": [{"member": "28.1°, Σ17 (410)[001] symmetric tilt boundary", "note": "In our r²SCAN runs a stack of (101) twins, which is the α-PbO₂ structure, lies below rutile, so a boundary can gain by growing it.", "r²SCAN": 0.7, "HSE06": 0.5, "PBEsol": 0.59}, {"member": "36.9°, Σ5 (310)[001] symmetric tilt boundary", "note": "In our r²SCAN runs a stack of (101) twins, which is the α-PbO₂ structure, lies below rutile, so a boundary can gain by growing it.", "r²SCAN": 0.81, "HSE06": 0.5, "PBEsol": 0.68}, {"member": "53.1°, Σ5 (210)[001] symmetric tilt boundary", "note": "In our r²SCAN runs a stack of (101) twins, which is the α-PbO₂ structure, lies below rutile, so a boundary can gain by growing it. Few or none of the search's random starts led straight to this form, so a lower one may well exist.", "r²SCAN": 1.15, "HSE06": 0.84, "PBEsol": 1.0}, {"member": "67.4°, Σ13 (320)[001] symmetric tilt boundary", "note": "In our r²SCAN runs a stack of (101) twins, which is the α-PbO₂ structure, lies below rutile, so a boundary can gain by growing it. The grains are distorted even in their middles (an atom's neighbours lie up to 0.14 Å from their places), so the two boundaries interact. ", "r²SCAN": 0.51, "HSE06": 0.29, "PBEsol": 0.4}], "agreement": {"margin": 0.04, "all methods": {"on_each_member's_sign": {"agree": 4, "disagree": 0}, "on_each_pair's_order": {"agree": 5, "disagree": 0, "too_close_to_tell": 1}}, "HSE06 against r²SCAN": {"on_each_member's_sign": {"agree": 4, "disagree": 0}, "on_each_pair's_order": {"agree": 5, "disagree": 0, "too_close_to_tell": 1}, "mean_difference": -0.26, "mean_absolute_difference_as_percent_of_the_mean_size": 32.8, "mean_absolute_difference_in_changes_between_members_as_percent_of_their_mean_size": 20.7}, "PBEsol against r²SCAN": {"on_each_member's_sign": {"agree": 4, "disagree": 0}, "on_each_pair's_order": {"agree": 6, "disagree": 0}, "mean_difference": -0.125, "mean_absolute_difference_as_percent_of_the_mean_size": 15.8, "mean_absolute_difference_in_changes_between_members_as_percent_of_their_mean_size": 6.9}}}, {"quantity": "the excess volume, in Å³/Å²", "methods_and_checks": [{"for": ["28.1°, Σ17 (410)[001] symmetric tilt boundary", "36.9°, Σ5 (310)[001] symmetric tilt boundary", "53.1°, Σ5 (210)[001] symmetric tilt boundary"], "about": "DFT at 0 K in the DFT code, on the lowest form that a search with potentials found, but for any that was set aside. r²SCAN relaxed it, and HSE06 and PBEsol are single points, scaled to their own bulk volumes. The boundary has the crystal's own composition. The parted faces keep the boundary's repeat, or a small multiple of it, with no larger reconstruction, and may keep part of the boundary. A larger repeat or a further search may find a weaker cut. Too few measurements could be compared to pass or fail our energies of oxides' boundaries. The mean error of r²SCAN was 0.83 J/m² for 2 loosely measured polycrystals, MgO and Al₂O₃ (45% of their size). Two or three ordered boundaries stood for each."}, {"for": ["67.4°, Σ13 (320)[001] symmetric tilt boundary"], "about": "DFT at 0 K in the DFT code, on the lowest form that a search with potentials found, but for any that was set aside. r²SCAN relaxed it, and HSE06 and PBEsol are single points, scaled to their own bulk volumes. The boundary has the crystal's own composition. The parted faces keep the boundary's repeat, with no larger reconstruction, and may keep part of the boundary. A larger repeat or a further search may find a weaker cut. Too few measurements could be compared to pass or fail our energies of oxides' boundaries. The mean error of r²SCAN was 0.83 J/m² for 2 loosely measured polycrystals, MgO and Al₂O₃ (45% of their size). Two or three ordered boundaries stood for each."}], "members": [{"member": "28.1°, Σ17 (410)[001] symmetric tilt boundary", "note": "In our r²SCAN runs a stack of (101) twins, which is the α-PbO₂ structure, lies below rutile, so a boundary can gain by growing it.", "r²SCAN": 0.87}, {"member": "36.9°, Σ5 (310)[001] symmetric tilt boundary", "note": "In our r²SCAN runs a stack of (101) twins, which is the α-PbO₂ structure, lies below rutile, so a boundary can gain by growing it.", "r²SCAN": 0.21}, {"member": "53.1°, Σ5 (210)[001] symmetric tilt boundary", "note": "In our r²SCAN runs a stack of (101) twins, which is the α-PbO₂ structure, lies below rutile, so a boundary can gain by growing it. Few or none of the search's random starts led straight to this form, so a lower one may well exist.", "r²SCAN": 0.22}, {"member": "67.4°, Σ13 (320)[001] symmetric tilt boundary", "note": "In our r²SCAN runs a stack of (101) twins, which is the α-PbO₂ structure, lies below rutile, so a boundary can gain by growing it. The grains are distorted even in their middles (an atom's neighbours lie up to 0.14 Å from their places), so the two boundaries interact. ", "r²SCAN": 0.73}]}]}